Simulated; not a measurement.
{"formula": "Ra2GdAmO6", "space_group": "Fm-3m", "property": "magnetic ordering temperature, exchange couplings and magnons", "method": {"name": "r²SCAN fit to collinear orders' energies, with a classical Monte Carlo", "program": "The DFT code and UppASD 6.0.2", "known_error": "Our tests had too few crystals with such spins to give its error."}, "notes": ["These values belong to the calculated collinear order, which may well not be the real one, and another order would have others.", "The couplings are from the energies of collinear orders, with the relaxed crystal held. 11 runs were made, in cells of up to 20 atoms. The k-meshes have 32 to 64 points.", "The Curie–Weiss temperature is much rougher than an ordering temperature, and can have the wrong sign where couplings compete.", "The model leaves out the spins' dipolar energy, which matters where they order at a few kelvin.", "The remaining notes are on the crystal's structure and ground state.", "Nearly all the compounds of Am and Ra from which the hull is built are copies of like elements' compounds, so a missing competing phase is likelier than usual.", "A partly filled 5f shell has several states in r²SCAN, and a calculation can end in one that is up to 0.1 eV per atom above the lowest, with another gap and another ranking of the magnetic orders. In our tests against measurement, r²SCAN bound trivalent americium too weakly, by about 0.8 eV for each Am atom, and tetravalent by 0.4. So it can make americium divalent where it really isn't.", "r²SCAN puts the filled 5f levels of americium too high and the empty ones too low, so the real gap may be much wider than r²SCAN's, as it was by 1.5 to 2 eV in our tests of three dioxides.", "With spin–orbit coupling a gap in r²SCAN is usually too narrow, so it needn't be nearer the real one than the gap without.", "r²SCAN can choose the wrong magnetic order, or give one to a crystal that really has none."], "caution": "Some of these results are doubtful; see the notes after them.", "structure": {"cell": {"a": 8.803}, "sites": [["Ra", "8c", 0.25, 0.25, 0.25], ["Gd", "4a", 0, 0, 0], ["Am", "4b", 0.5, 0.5, 0.5], ["O", "24e", 0.2579, 0, 0]], "relaxed_in": "r²SCAN", "starting_structure": "a guess, made by putting other elements into another crystal's structure, with its cell estimated from like compounds, by learned potentials and a fit to DFT's volumes"}, "values": {"neel_temperature_K": null}, "ground_state": {"method": "r²SCAN", "program": "dft", "energy_above_hull_meV_per_atom": 0, "magnetic_order": "antiferromagnetic"}, "notes_on_the_results": {"notes": ["Because of the f moments of Am, none of the figures below is given as a value.", "They are fitted to E = −Σ J e·e over pairs of unit vectors, so a positive J favours parallel spins. There are 6 couplings, out to 8.8 Å, which take in those of longer bonds. Of the couplings, 3 are too small to tell from none, and taken as none. The fit misses the energies by 0.05 meV per spin, where those energies span 10.0 meV per spin. The spins are Gd 7.0 and Am 4.0 μB, by the orders' net moments. Spin–orbit coupling is left out, and the functional describes the f moments of Am badly, so what follows may be far from the truth.", "The chief couplings in meV, each with the first atom's number of such neighbours and how their spins lie: Gd–Am +1.18 (6 at 4.40 Å, half opposed); Gd–Gd −0.07 (12 at 6.22 Å, half opposed); Am–Am −2.07 (6 at 8.80 Å, opposed).", "All of one atom's couplings add up to: Gd 0.00, Am +12.4 meV. In such a sum each counts as positive where it favours this order. In the model, parallel spins lie 2.9 meV per spin above this order, with the structure held.", "Cooled in UppASD, the model ends in a spiral or canted state, 0.48 meV per spin below this order. That gain is 13.4% of the cooled state's energy. In that state the Gd–Am pairs at 4.40 Å that are opposed in this order have a mean cosine of +0.28, and the Gd–Am pairs at 4.40 Å that are parallel in this order have a mean cosine of +0.28.", "In a classical Monte Carlo (UppASD) the cooled state orders at 32 K, against 48 K in mean field. That state isn't the collinear order that was calculated. The order's stiffness depends on distant couplings, which stand in for all longer ones, so the Monte Carlo's figure is rough. The Curie–Weiss temperature is +9.4 K for these classical spins.", "With the same couplings, quantum spins that all had one S would have mean-field and Curie–Weiss temperatures (S + 1)/S times as large as these classical ones. But the model's moments differ in size, and if the real spins do too, no such factor holds.", "The remaining notes are on the crystal's structure and ground state.", "The ground state's moments on americium are the spins alone, without the orbital moments that spin–orbit coupling brings. The real moments on americium, and their order, may be quite different, or they may vanish."]}, "run_times": {"this_property": ["r²SCAN single point, 11 runs (spin-polarised): from 28 s (10 atoms, 4×4×4 k-mesh) to 1.7 min (20 atoms, 32 k-points) on 4 vCPUs (Intel Xeon), summing to 14 min.", "UppASD, classical Heisenberg Monte Carlo temperature scan with the model's ground state (4 spins and 30 couplings per cell, supercells of some thousands of spins): 18 s on 16 vCPUs (AMD EPYC).", "Together these used 62 vCPU-minutes."]}}